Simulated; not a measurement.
{"formula": "MgPtO3", "space_group": "R3c", "property": "spontaneous polarisation and its reversal", "method": {"name": "r²SCAN, by the Berry phase along a path from a relaxed non-polar structure, at 0 K", "program": "The DFT code, with our own scripts for that structure, the path, the branch and the barrier", "known_error": "In our tests on 22 ferroelectric phases, the polarisation at 0 K was typically 28% from the one measured at finite temperature and usually too high, by half or more in all five with barriers under 5 meV per atom. At worst it was 6.6 times the measured one in SrBi₂Ta₂O₉ and 3.5 times in Sn₂P₂S₆, or 1.9 and 2.3 times other published values, which we took up only after seeing those misses. No measurement tests the barrier or the field."}, "notes": ["The polarisation is the change from the reference, a non-polar structure halfway to the reversed crystal, on the one branch that the Berry phase follows over 6 points of a path from there to the crystal, which are interpolated and not relaxed. It is the charge that this route carries, and one that moves other atoms, or turns whole molecules, can give another size or the opposite sign.", "The reference was relaxed with its symmetry held, and is given with its own axes, origin and order of sites.", "The shifts of the crystal's sites run from the reference to the crystal, and are measured from the mean of the O atoms.", "The reference is the top of the path. Another route could be easier.", "The ideal field comes from the path's steepest slope of the energy against the polarisation, with the whole crystal turning over at once. Real crystals switch at far lower fields, by moving the walls between domains, if they don't break down first.", "The search went on to far references, which take a large shear, or a shift of over 1.2 Å for some atom or 0.56 Å as a root mean square.", "References were sought only in the crystal's primitive cell. An antipolar order that needs a larger cell wasn't tried, and could lie far lower, even below the crystal.", "The values leave out spin–orbit coupling.", "The remaining notes are on the crystal's structure and ground state.", "In our tests on compounds of Rh, Ir, Pd, Pt or Au with oxygen or a halogen, the gap in r²SCAN was typically 30 to 50% narrower than HSE06's, which may itself be too wide."], "values": {"spontaneous_polarisation_μC_per_cm2": 56.7, "switching_barrier_upper_bound_meV_per_atom": 129, "polar_well_depth_upper_bound_meV_per_atom": 129, "ideal_switching_field_upper_bound_MV_per_cm": 54.8, "its_components_along_the_axes_μC_per_cm2": {"c": 56.7}, "quanta_between_branches_μC_per_cm2": {"c": 209}, "shifts_along_the_polarisation_Å": {"Mg": 0.83, "Pt": 0.18, "O": 0.0}, "reference_band_gap_eV": 1.1, "reference_energy_above_the_crystal_meV_per_atom": 129, "reference_structure": {"space_group": "R-3c", "cell": {"a": 5.34, "c": 12.844}, "sites": [["Mg", "6a", 0, 0, 0.25], ["Pt", "6b", 0, 0, 0], ["O", "18e", 0.364, 0, 0.25]]}}, "structure": {"cell": {"a": 5.149, "c": 13.722}, "sites": [["Mg", "6a", 0, 0, 0], ["Pt", "6a", 0, 0, 0.2027], ["O", "18b", 0.0348, 0.3631, 0.273]], "relaxed_in": "r²SCAN", "starting_structure": "a calculated one from the Open Quantum Materials Database"}, "ground_state": {"method": "r²SCAN", "program": "dft", "energy_above_hull_meV_per_atom": 21, "magnetic_order": "none"}, "notes_on_the_results": {"notes": ["The path has a gap at every point that was calculated.", "Another reference, in space group R-3c, lies 461 meV per atom above the crystal. Its unrelaxed path's barrier is 508 meV per atom. By that route the polarisation would be 153 μC/cm² along −c, since other atoms end in other places, and so more or less charge is carried across the crystal.", "A far one, in space group Imma, lies 657 meV per atom above the crystal. It gives no polarisation, since on the way to it the gap closes, or falls under 0.15 eV, in r²SCAN (whose gaps are usually too narrow).", "A far one, in space group Pm-3m, lies 854 meV per atom above the crystal. It gives no polarisation, since it has no gap, or one under 0.15 eV, in r²SCAN (whose gaps are usually too narrow)."]}, "run_times": {"this_property": ["r²SCAN relaxation, 6 runs (10 atoms): from 8 s (108 k-points, 6 steps) to 24 s (100 k-points, 14 steps) on 4 vCPUs (AMD EPYC), summing to 72 s.", "r²SCAN relaxation, 4 runs (10 atoms): from 5 s (144 k-points, 6 steps) to 10 s (9×9×9 k-mesh, 4 steps) on 16 vCPUs (AMD EPYC), summing to 32 s.", "r²SCAN single point, 2 runs (10 atoms, 7×7×7 k-mesh): 9 to 10 s each on 4 vCPUs (AMD EPYC).", "r²SCAN single point with band energies, 6 runs (10 atoms): from 7 s (108 k-points, bands at 23 k-points) to 18 s (192 k-points, bands at 20 k-points) on 4 vCPUs, summing to 70 s.", "r²SCAN single point with band energies (10 atoms, 192 k-points, bands at 283 k-points): 9 s on 16 vCPUs (AMD EPYC).", "r²SCAN single point with Berry-phase polarisation, 17 runs (10 atoms, 9×9×9 k-mesh): 12 to 30 s each on 4 vCPUs, summing to 6.0 min.", "r²SCAN single point with Berry-phase polarisation, 5 runs (10 atoms, 9×9×9 k-mesh): 13 to 19 s each on 16 vCPUs (AMD EPYC), summing to 82 s.", "The learned potential PET-OMat, screening of polarisation-switching paths (10 atoms, 2 paths): 18 s on 4 vCPUs (AMD EPYC).", "r²SCAN single point with Berry-phase polarisation, stopped by an error, 2 runs (10 atoms, 9×9×9 k-mesh): 28 to 32 s each on 16 vCPUs (AMD EPYC).", "Together these used 85 vCPU-minutes."]}}